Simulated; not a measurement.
{"formula": "Ti8ON4", "space_group": "P-4m2", "property": "orbital make-up of the electronic states", "method": {"name": "r²SCAN, with Löwdin's projections of the states", "program": "our DFT code", "known_error": "In our tests on 61 crystals, our DFT code and VASP agreed within 0.05 eV on a centre and 1 point on a share nine times in ten, but another choice of orbitals often changes a share by 10 to 60% of itself, and typically moves a centre by 0.1 eV, or by 0.3 for an early metal's d and 0.7 for a metal's p."}, "notes": ["Our DFT code projects the states on free atoms' orbitals, made orthogonal by Löwdin's method, and our own script averages over energy, so counts and shares are approximate.", "A shell's centre is the mean energy of the middle 80% of its filled states, over all its element's atoms, and its marks are the means around their 10% and 90% points. Its count includes its share of the bonds, so a formally empty shell has one too.", "What a shell has below the lowest energy that is counted, as in the 2s bands of N, O and F, is left out, so its count can be short.", "Energies are from the Fermi level, and states are counted down to −12 eV. A shell may have gaps between its marks, so its centre is a mean and needn't be a level. Weight in a distant band can pull a mark far out, and the centre too.", "Densities of states are of both spins, and are converged to about 5%, except beside narrow peaks and in dips. Those at the Fermi level are averaged over about 0.1 eV, so beside a steep edge they take in its tail.", "The rest of the states lies in shells that aren't named, such as most elements' outer s, or in no orbital, as between the atoms. Most metals' empty p shells aren't projected on, so their neighbours' counts and shares take in part of that weight."], "values": {"filled_shells": {"Ti 3d": {"electrons_per_atom": 2.7, "centre_eV": -2.51, "lower_mark_eV": -6.4, "upper_mark_eV": -0.4}, "O 2p": {"electrons_per_atom": 4.9, "centre_eV": -7.64, "lower_mark_eV": -8.3, "upper_mark_eV": -6.3}, "N 2p": {"electrons_per_atom": 4.2, "centre_eV": -5.54, "lower_mark_eV": -6.8, "upper_mark_eV": -4.1}}, "states_at_the_fermi_level_per_eV_per_atom": 0.6, "mean_states_per_eV_per_atom_in_ranges_from_the_fermi_level": {"−1.5 to 0 eV": 0.55, "−0.3 to 0 eV": 0.55, "0 to 0.3 eV": 0.64, "0 to 1.5 eV": 0.7}, "shares_at_the_fermi_level_percent": {"Ti 3d": 89, "N 2p": 5, "O 2p": 1, "the rest": 5}, "states_at_the_fermi_level_per_eV_per_atom_of_its_element": {"Ti 3d": 0.87, "O 2p": 0.068, "N 2p": 0.09}}, "structure": {"cell": {"a": 4.19, "c": 8.52}, "sites": [["Ti", "2e", 0, 0, 0.2495], ["Ti", "2f", 0.5, 0.5, 0.2566], ["Ti", "2g", 0, 0.5, 0.0122], ["Ti", "2g", 0, 0.5, 0.484], ["O", "1a", 0, 0, 0], ["N", "1c", 0.5, 0.5, 0.5], ["N", "1d", 0, 0, 0.5], ["N", "2g", 0, 0.5, 0.2497]], "relaxed_in": "r²SCAN", "starting_structure": "a calculated one, made by putting other elements into a structure from the Materials Project or the Crystallography Open Database and relaxing it with the learned potential PET-OMat"}, "ground_state": {"method": "r²SCAN", "program": "our DFT code", "energy_above_hull_meV_per_atom": 53, "magnetic_order": "none"}, "notes_on_the_results": {"notes": ["Within 1.5 eV of the Fermi level the density of states, per eV and atom and averaged over about 0.1 eV, is highest (0.85) at the upper end of that range. Within 1.5 eV of the Fermi level it is lowest (0.39) at −0.55 eV."]}, "run_times": {"this_property": ["Our DFT code, r²SCAN single point with density of states (13 atoms, 324 k-points, 2,048-point k-mesh for the density of states): 28 s on 16 vCPUs (AMD EPYC)."]}}